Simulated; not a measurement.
{"subject": "Segregation of Ta to the coincidence interface of Mo(110) with Ru(0001)", "series": ["Guests at the coincidence interface of Mo(110) with Ru(0001), in which the guest changes", "Ta at the interfaces of Mo (bcc), in which the other material or the faces that meet changes"], "method": "Plane-wave PAW r²SCAN, at a cutoff of 450 eV, with no spin–orbit coupling, zero-point energy or entropy. The periodic cell has 154 sites and one guest for every 1.05 nm² of the interface, 9.5 Å from its images. Its size is fixed, and its second interface, whose atoms are held, is 13.3 Å away across the Mo. The learned potential PET-MAD proposed forms at the interface from 33 starts. r²SCAN relaxed 7 of those forms, mostly the likeliest to be lowest. The perfect crystal, in a cell of 128 sites, was searched likewise. The starts had the guest both on sites and in holes, and an atom that it replaces goes to the perfect crystal. A guest beside a vacancy wasn't tried, and a large one may lie lower there. Nor was it tried on the sites of the Ru or inside that, where it may lie lower. Relaxations ran to 0.015 eV/Å, looser than the program's default, on 4 k-points with a Gaussian smearing of 0.25 eV. Each energy is a single point on 24 k-points, at a smearing of 0.15 eV, with a search for lower electronic states, extrapolated to no smearing. In those the program solves a few k-points and interpolates to the rest, which isn't its default, and the search's trials take a coarser mesh. The other cells' meshes are about as dense. The other methods are such single points on r²SCAN's lowest structures, scaled to their own volume of Mo: PBEsol (360 eV, lengths × 0.9932) and RPBE (360 eV, lengths × 1.008). Neighbours are an element's atoms up to 1.25 times as far as its nearest. A segregation energy is a form's energy less that of the guest's lowest form in the perfect crystal, so a negative one means that the interface binds it. Whether the guest would dissolve or precipitate isn't tested.", "known_errors": "In our tests on 6 cases at interfaces, twice the area moved the lowest segregation energy by 0.04 eV on average (8% of the mean size, and at most 0.11 eV), and the change in the work of separation by 0.07 eV on average (8% of the mean size, and at most 0.18 eV). Harder searches on other potentials found a form over 0.05 eV lower, in the bulk or at the interface, in none of 20 random cases, and on the faces in 4 of 20. None of those tests had a compound wire or SiO2. ", "lab_check": "Too few measurements could be compared to pass or fail our segregation energies at interfaces. Against the only one, a loosely measured enthalpy at Al's interface with Al₂O₃, r²SCAN bound the guest too weakly, by 57% of the measured size.", "clean_interface": {"method": "r²SCAN", "surface_cells_of_wire_and_partner": [15, 16], "angle_between_their_shortest_lattice_vectors_deg": 24.7, "wire_strain_percent": 0, "partner_principal_strains_percent": [3.0, 0.9], "wire_thickness_A": 13.3, "partner_thickness_A": 8.6, "wire_atoms_in_a_full_layer": 15, "wire_atoms_added_at_the_interface": 0, "wires_outer_layers": [{"atoms": 15, "spacing_from_the_partners_first_layer_A": 2.27}], "pairs_across_the_interface": {"Mo-Ru": {"shortest_A": 2.43, "within_3.6_A": {"pairs_per_nm2": 51.3, "mean_A": 2.94}}}, "work_of_separation_J_m2": 4.95, "work_of_parting_one_layer_within_the_wire_J_m2": 5.99, "found_by": "learned potentials' searches over translations and the number of the wire's atoms, with the lowest forms relaxed in r²SCAN. The orientation and termination were chosen, and the interface was kept sharp."}, "in_the_perfect_crystal": [{"form": "in place of Mo", "r²SCAN": {"site_without_the_guest": {"neighbours": "14 Mo at a mean 2.91 Å", "Voronoi_volume_A3": 15.6}, "guest_to_neighbours_A": {"Mo": [2.75, 2.75, 2.75, 2.75, 2.75, 2.75, 2.75, 2.75, 3.15, 3.15, 3.15, 3.15, 3.15, 3.15]}, "guest_Voronoi_volume_A3": 15.9, "largest_move_of_the_host_A": 0.02, "guest_Bader_charge_e": 0.61}}], "at_the_interface": [{"form": "in place of Mo, 1.1 Å from the plane", "such_places_per_nm2": 1.9, "r²SCAN": {"site_without_the_guest": {"neighbours": "3 Ru at a mean 2.82 Å and 10 Mo at a mean 2.91 Å", "Voronoi_volume_A3": 15.8}, "guest_to_neighbours_A": {"Ru": [2.59, 2.69, 3.15], "Mo": [2.74, 2.76, 2.78, 2.81, 2.83, 2.85, 3.09, 3.14, 3.18, 3.21]}, "guest_Voronoi_volume_A3": 16.2, "largest_move_of_the_host_A": 0.05, "guest_Bader_charge_e": 0.86, "segregation_energy_eV": -0.12}}, {"form": "in place of Mo, 1.1 Å from the plane", "such_places_per_nm2": 1.9, "r²SCAN": {"site_without_the_guest": {"neighbours": "3 Ru at a mean 2.77 Å and 10 Mo at a mean 2.90 Å", "Voronoi_volume_A3": 15.5}, "guest_to_neighbours_A": {"Ru": [2.57, 2.76, 2.95], "Mo": [2.75, 2.75, 2.77, 2.79, 2.79, 2.81, 3.06, 3.17, 3.19, 3.2]}, "guest_Voronoi_volume_A3": 16.0, "largest_move_of_the_host_A": 0.06, "guest_Bader_charge_e": 0.84, "segregation_energy_eV": -0.06}}, {"form": "in place of Mo, 1.2 Å from the plane", "such_places_per_nm2": 0.95, "r²SCAN": {"site_without_the_guest": {"neighbours": "3 Ru at a mean 2.78 Å and 10 Mo at a mean 2.89 Å", "Voronoi_volume_A3": 15.6}, "guest_to_neighbours_A": {"Ru": [2.52, 2.91, 2.92], "Mo": [2.73, 2.78, 2.78, 2.79, 2.8, 2.8, 3.02, 3.15, 3.15, 3.18]}, "guest_Voronoi_volume_A3": 16.0, "largest_move_of_the_host_A": 0.06, "guest_Bader_charge_e": 0.83, "segregation_energy_eV": -0.06}}, {"form": "in place of Mo, 1.1 Å from the plane", "such_places_per_nm2": 1.9, "r²SCAN": {"site_without_the_guest": {"neighbours": "2 Ru at a mean 2.72 Å and 10 Mo at a mean 2.90 Å", "Voronoi_volume_A3": 15.7}, "guest_to_neighbours_A": {"Ru": [2.48, 2.94], "Mo": [2.71, 2.74, 2.78, 2.79, 2.81, 2.82, 3.07, 3.17, 3.21, 3.24]}, "guest_Voronoi_volume_A3": 16.2, "largest_move_of_the_host_A": 0.09, "guest_Bader_charge_e": 0.81, "segregation_energy_eV": -0.02}}, {"form": "in place of Mo, 1.1 Å from the plane (the roomiest site)", "such_places_per_nm2": 0.95, "r²SCAN": {"site_without_the_guest": {"neighbours": "1 Ru at a mean 2.43 Å and 10 Mo at a mean 2.90 Å", "Voronoi_volume_A3": 15.9}, "guest_to_neighbours_A": {"Ru": [2.45], "Mo": [2.72, 2.73, 2.73, 2.83, 2.83, 2.83, 3.01, 3.17, 3.17, 3.26]}, "guest_Voronoi_volume_A3": 16.3, "largest_move_of_the_host_A": 0.07, "guest_Bader_charge_e": 0.79, "segregation_energy_eV": -0.01}}, {"form": "in place of Mo, 1.1 Å from the plane", "such_places_per_nm2": 1.9, "r²SCAN": {"site_without_the_guest": {"neighbours": "1 Ru at a mean 2.43 Å and 10 Mo at a mean 2.90 Å", "Voronoi_volume_A3": 15.9}, "guest_to_neighbours_A": {"Ru": [2.45], "Mo": [2.69, 2.73, 2.79, 2.79, 2.82, 2.85, 3.03, 3.13, 3.22, 3.22]}, "guest_Voronoi_volume_A3": 16.4, "largest_move_of_the_host_A": 0.07, "guest_Bader_charge_e": 0.79, "segregation_energy_eV": 0.0}}, {"form": "in place of Mo, 1.1 Å from the plane (the tightest site)", "such_places_per_nm2": 1.9, "r²SCAN": {"site_without_the_guest": {"neighbours": "3 Ru at a mean 2.77 Å and 10 Mo at a mean 2.89 Å", "Voronoi_volume_A3": 15.3}, "guest_to_neighbours_A": {"Ru": [2.61, 2.81, 2.85], "Mo": [2.71, 2.73, 2.74, 2.76, 2.76, 2.8, 3.15, 3.19, 3.2, 3.21]}, "guest_Voronoi_volume_A3": 15.8, "largest_move_of_the_host_A": 0.05, "guest_Bader_charge_e": 0.8, "segregation_energy_eV": 0.03}}], "lowest_form": {"segregation_energy_eV": {"r²SCAN": -0.12, "PBEsol": -0.1, "RPBE": -0.1}, "agreement": "The methods agree on the sign. In r²SCAN, PBEsol and RPBE the interface binds the guest. They span 0.02 eV, or 17% of the largest."}, "cohesion": {"method": "The cell is parted between its two materials by 13 Å of vacuum, with a dipole correction, and relaxed. The change in the work of separation is the guest's energy on the faces less that in its lowest form at the interface (Rice and Wang's measure), so a positive one strengthens it and a negative one embrittles it. This is ideal brittle parting, with no plasticity, and it matters only as far as the guest gathers there. r²SCAN relaxed 3 of the potential's forms on the faces. The two materials stay joined at the cell's second interface.", "lab_check": "This sort missed its lab check, of the sign of a guest's effect on adhesion. With the guest in the lowest form that counted on either face, r²SCAN (in some cases r²SCAN+rVV10) had the right sign in 12 of 13 cases where it lowers a measured adhesion, and in 6 of 11 where it raises one (3 of 11 before we found values on oxides' faces unsound, and stopped counting them). With the guest kept on the wire's face those were 9 of 13 and 9 of 11. Most of the measurements are loose, and a bare face can be far more reactive than a real one.", "with_the_guest_on_the_face_of_the_wire": {"form": "in place of Mo, in the outermost plane of the face of Mo", "r²SCAN": {"site_without_the_guest": {"neighbours": "10 Mo at a mean 2.87 Å"}, "guest_to_neighbours_A": {"Mo": [2.74, 2.74, 2.76, 2.76, 2.76, 2.76, 3.14, 3.14, 3.15, 3.15]}, "largest_move_of_the_host_A": 0.03, "guest_Bader_charge_e": 0.45, "change_in_work_function_eV": 0.01, "segregation_energy_eV": 0.02}, "change_in_work_of_separation_eV_per_guest": {"r²SCAN": 0.14, "PBEsol": 0.08, "RPBE": 0.12}, "at_this_coverage": {"r²SCAN": {"J_m2": 0.02, "percent_of_the_clean_work": 0.4}}, "agreement": "The methods agree on the sign. In r²SCAN, PBEsol and RPBE it raises the work of separation of the interface. They span 0.06 eV, or 43% of the largest."}, "with_the_guest_on_the_face_of_the_other_material": {"form": "added, 1.7 Å beyond the outermost plane of the face of Ru", "r²SCAN": {"guest_to_neighbours_A": {"Ru": [2.39, 2.39, 2.39]}, "largest_move_of_the_host_A": 0.15, "guest_Bader_charge_e": 0.87, "change_in_work_function_eV": -0.67, "segregation_energy_eV": 0.87}, "change_in_work_of_separation_eV_per_guest": {"r²SCAN": 0.99, "PBEsol": 1.02, "RPBE": 0.99}, "at_this_coverage": {"r²SCAN": {"J_m2": 0.15, "percent_of_the_clean_work": 3.0}}, "agreement": "The methods agree on the sign. In r²SCAN, PBEsol and RPBE it raises the work of this parting, which isn't the easiest. They span 0.03 eV, or 3% of the largest."}}, "structure": {"about": "The lowest form at the interface, relaxed in r²SCAN, in Å, from the guest outwards. The interface is normal to z.", "cell": [[-5.457, -7.718, 0.0], [11.824, -2.573, 0.0], [-0.055, -0.078, 21.991]], "atoms": "Ta 0.00 0.00 0.00; Ru 0.17 1.34 2.21; Ru -0.13 -1.52 2.22; Mo 0.92 -2.58 -0.05; Mo -0.92 2.60 -0.10; Mo -0.91 -1.26 -2.30; Mo 0.91 1.32 -2.30; Mo 2.83 0.11 -0.08; Mo -2.85 0.01 -0.08; Mo -1.77 -2.53 -0.06; Mo 1.76 2.60 -0.07; Ru -2.20 0.13 2.25; Mo 1.82 -1.25 -2.29; Mo -1.82 1.31 -2.30; Ru 2.32 -0.50 2.21; Ru -2.11 2.85 2.23; Ru 2.76 2.33 2.21; Ru -2.66 -2.65 2.23; Ru 0.80 -0.20 4.32; Mo 3.62 -2.56 -0.06; Ru 2.23 -3.16 2.21; Mo 0.01 -3.83 -2.31; Mo -3.63 2.64 -0.07; Ru 0.30 3.96 2.10; Mo -3.65 -1.27 -2.32; Mo 0.00 3.88 -2.31; Mo 3.65 1.32 -2.32; Mo 0.00 0.03 -4.53; Ru -0.25 -4.17 2.11; Ru -1.40 1.46 4.34; Ru -1.69 -1.34 4.33; Ru 1.12 2.56 4.32; Mo -4.52 -2.52 -0.07; Mo 4.53 2.56 -0.11; Mo -2.73 -3.83 -2.30; Mo 2.73 -3.83 -2.30; Mo 4.55 -1.26 -2.30; Mo 0.91 -2.54 -4.52; Ru 0.64 -2.91 4.34; Mo -4.56 1.31 -2.31; Mo 2.73 0.03 -4.52; Mo -2.74 3.88 -2.32; Mo -2.73 0.02 -4.53; Mo -0.92 2.60 -4.53; Ru -4.60 1.64 2.10; Ru 4.86 0.84 2.21; Ru -4.85 -1.00 2.22; Mo -5.48 0.01 -0.09; Mo 5.49 -0.02 -0.07; Mo -1.82 -2.54 -4.52; Ru 3.31 0.88 4.30; Mo 1.82 2.60 -4.53; Ru 4.76 -1.93 2.17; Ru 3.14 -1.84 4.32; Ru -3.89 0.28 4.31; Ru -1.22 4.18 4.31; Ru -1.86 -4.05 4.30; Mo 3.64 -2.55 -4.53; Mo -3.64 2.60 -4.53; Ru -3.71 2.98 4.35; Ru 0.22 1.26 6.37; Ru -4.19 -2.47 4.35; Ru -0.10 -1.49 6.41; Ru -2.31 0.16 6.41; Ru 2.40 -0.41 6.38; Mo -6.37 -1.27 -2.31; Mo 6.37 1.32 -2.31; Mo -4.55 -2.55 -4.53; Mo 4.54 2.60 -4.53; Ru 2.88 -4.57 4.33; Mo -0.91 -1.25 -6.75; Mo 0.90 1.31 -6.75; Mo 5.45 0.03 -4.53; Mo -5.46 0.03 -4.53; Mo 1.82 -1.25 -6.75; Ru 5.64 -0.64 4.31; Mo -1.83 1.31 -6.76; Ru 2.69 2.36 6.40; Ru -2.13 2.88 6.41; Ru -2.59 -2.64 6.42; Ru 2.22 -3.13 6.41; Ru 0.36 3.97 6.39; Ru 5.84 2.07 4.30; Ru -0.26 -4.18 6.37; Mo -7.25 -2.64 -0.09; Mo 7.28 2.66 -0.06; Mo 0.00 -3.83 -6.75; Ru -6.40 -0.80 4.32; Mo -3.64 -1.26 -6.75; Mo 3.63 1.32 -6.75; Mo -0.01 3.88 -6.75; Ru 7.42 1.79 2.23; Ru -7.38 -2.00 2.25; Ru -4.62 1.70 6.39; Ru -4.81 -1.01 6.41; Ru 4.92 0.78 6.40; Ru 4.71 -1.91 6.37; Mo 2.73 -3.83 -6.75; Mo 4.54 -1.26 -6.75; Mo -4.56 1.31 -6.76; Mo 2.72 3.89 -6.76; Mo -2.74 3.88 -6.75; Ru 0.84 -0.22 8.51; Ru -1.30 1.49 8.47; Ru -1.78 -1.30 8.50; Mo -7.28 -2.55 -4.53; Mo 7.27 2.60 -4.53; Mo -0.01 0.03 -8.98; Ru 1.17 2.56 8.56; Ru 0.68 -2.86 8.63; Ru 3.29 0.84 8.46; Ru 3.11 -1.82 8.51; Ru -3.86 0.25 8.51; Mo 0.90 -2.54 -8.96; Mo 6.36 1.31 -6.75; Mo -6.38 -1.26 -6.76; Mo -2.74 0.02 -8.97; Mo 2.73 0.04 -8.98; Mo -0.92 2.59 -8.98; Mo -1.82 -2.54 -8.97; Mo 1.81 2.60 -8.98; Ru -1.25 4.19 8.51; Ru -1.83 -4.06 8.49; Ru -3.72 2.97 8.59; Ru -4.18 -2.49 8.59; Ru -7.32 -2.09 6.41; Ru 7.42 1.86 6.42; Mo 3.63 -2.54 -8.98; Mo -3.65 2.59 -8.98; Ru 2.97 -4.65 8.50; Ru 5.62 -0.59 8.56; Mo 4.55 2.61 -8.96; Mo -4.56 -2.55 -8.98; Mo 5.45 0.03 -8.98; Ru 5.84 2.10 8.49; Mo -5.47 0.02 -8.98; Ru -6.39 -0.70 8.47; Mo 0.82 1.23 10.76; Mo -0.89 -1.33 10.79; Mo 1.78 -1.30 10.80; Mo -1.97 1.18 10.78; Mo -0.04 3.80 10.77; Mo 3.64 1.33 10.80; Mo -0.09 -3.94 10.79; Mo -3.68 -1.31 10.81; Mo 4.48 -1.36 10.76; Mo 2.63 -3.82 10.79; Mo 2.64 3.82 10.80; Mo -4.63 1.26 10.77; Mo -2.78 3.83 10.81; Mo 7.26 2.61 -8.97; Mo -7.29 -2.55 -8.97; Mo 6.32 1.22 10.80; Mo -6.46 -1.43 10.78"}, "run_times": ["relaxations with the learned potential PET-MAD, which propose the guest's sites, 3 runs (128 to 154 atoms): 100 to 266 s each on 16 vCPUs (AMD EPYC, Intel Xeon).", "r²SCAN relaxation, 13 runs (128 to 154 atoms): 153 to 2,609 s each on 8 vCPUs (AMD EPYC, Intel Xeon).", "r²SCAN single point, with a search for lower electronic states, in the DFT code, 9 runs (128 to 154 atoms): 340 to 1,921 s each on 16 vCPUs (AMD EPYC, Intel Xeon).", "r²SCAN single point, with a search for lower electronic states, in the DFT code, 2 runs (128 to 154 atoms): 33 to 91 s each on one H200.", "PBEsol stresses of the perfect crystal, for its lattice, in the DFT code (1 atoms): 5 s on 16 vCPUs (AMD EPYC).", "PBEsol single point, with a search for lower electronic states, in the DFT code, 2 runs (128 to 154 atoms): 382 to 605 s each on 16 vCPUs (Intel Xeon).", "PBEsol single point, with a search for lower electronic states, in the DFT code (128 atoms): 25 s on one H200.", "RPBE stresses of the perfect crystal, for its lattice, in the DFT code (1 atoms): 4 s on 16 vCPUs (AMD EPYC).", "RPBE single point, with a search for lower electronic states, in the DFT code, 2 runs (128 to 154 atoms): 369 to 1,498 s each on 16 vCPUs (Intel Xeon).", "RPBE single point, with a search for lower electronic states, in the DFT code (128 atoms): 15 s on one H200.", "PBEsol single point, with a search for lower electronic states, in the DFT code, 4 runs (154 to 155 atoms): 29 to 40 s each on one H100.", "RPBE single point, with a search for lower electronic states, in the DFT code, 4 runs (154 to 155 atoms): 27 to 60 s each on one H100.", "r²SCAN relaxation (154 atoms): 15 s on one H200.", "r²SCAN relaxation, 4 runs (154 to 155 atoms): 16 to 27 s each on one H100.", "r²SCAN single point, with a search for lower electronic states, in the DFT code, 3 runs (154 to 155 atoms): 98 to 110 s each on one H100."]}